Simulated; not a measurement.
{"formula": "MnB2", "space_group": "P6/mmm", "property": "relaxed structure and ground state", "method": {"name": "rev-vdW-DF2", "program": "VASP 6.6.1", "in_general": "The crystal is relaxed with density functional theory in VASP, a plane-wave PAW code, using rev-vdW-DF2, a nonlocal van der Waals functional, with spin. DFT starts from a learned potential's guess (PET-MAD or PET-OMat) where that lies near the starting structure, and from the starting structure too where the guess goes far. A few collinear magnetic orders are tried wherever a moment survives, and the relaxation keeps the starting symmetry unless such an order lowers it. All this is at 0 K, for perfectly ordered crystals, without zero-point energy, spin–orbit coupling or a Hubbard U. VASP gives the energies, forces and stresses, and our own optimiser moves the atoms and the cell, with the stress corrected for the finite cutoff.", "caveats": ["This functional's exchange is a GGA's, which makes a magnetic insulator's gap far too narrow, or closes it. In our test rev-vdW-DF2 gave NiCl₂ 1.0 eV, where HSE06 gave 4.2."]}, "notes": ["This functional's exchange is a GGA's, which makes a magnetic insulator's gap far too narrow, or closes it. In our test rev-vdW-DF2 gave NiCl₂ 1.0 eV, where HSE06 gave 4.2."], "values": {"volume_Å3_per_atom": 7.59, "density_g_per_cm3": 5.58, "formation_energy_eV_per_atom": -0.311, "band_gap_eV": 0.0, "magnetic_order": "antiferromagnetic", "net_spin_moment_μB_per_formula_unit": 0.0, "largest_atomic_spin_moment_μB": 2.18}, "structure": {"cell": {"a": 2.99, "c": 2.942}, "sites": [["Mn", "1a", 0, 0, 0], ["B", "2d", "1/3", "2/3", 0.5]], "relaxed_in": "rev-vdW-DF2", "starting_structure": "a measured one from the Crystallography Open Database", "before_relaxation": {"space_group": "P6/mmm", "cell": {"a": 3.007, "c": 3.037}, "sites": [["Mn", "1a", 0, 0, 0], ["B", "2d", "1/3", "2/3", 0.5]]}}, "measured": ["Measured at an unlisted temperature: a = 3.007 Å and c = 3.037 Å (Acta Chemica Scandinavica, 1960; COD 9015638). The relaxed volume is 4.2% smaller."], "notes_on_the_results": {"notes": ["Relaxed MnB₂: space group P6/mmm, 3 atoms in the primitive cell, 7.59 Å³ per atom, 5.58 g/cm³", "Neighbours: Mn has 12 B at 2.27 Å and 8 Mn (2 at 2.94 and 6 at 2.99 Å). B has 3 B at 1.73 Å and 6 Mn at 2.27 Å.", "Formation energy: −0.311 eV per atom, from antiferromagnetic γ-Mn (space group I4/mmm, not its usual form) and α-rhombohedral B (space group R-3m).", "Magnetism: antiferromagnetic, with no net moment. Spins are opposed in all of the Mn–Mn pairs at 2.94 Å and in none at 2.99 Å. The spins form alternating (001) layers, 2.9 Å apart. The moments within atomic spheres, whose radii are about 0.4 of each atom's shortest bond and so grow with it, are Mn ±2.18 μB.", "This is the lowest state found from 13 collinear starts. On the structure relaxed from parallel spins, rougher runs with fewer k-points give the states these energies in meV per Mn, by the share of Mn–Mn pairs that are opposed: this order (all at 2.92 Å, none at 2.98 Å and none at 5.16 Å), −58; half at 2.92 Å, none at 2.98 Å and none at 5.16 Å, −6.7; parallel (1.7 μB on Mn), 0; none at 2.92 Å, 1/3 at 2.98 Å and 2/3 at 5.16 Å (1.7 μB on Mn), +61. With each relaxed and with the full k-points, this state lies 63 meV per Mn below parallel spins. The list leaves out further states, from +149 up.", "Band gap (rev-vdW-DF2): none, so it is a metal. Its electrons could fill whole bands, but these overlap the next by at least 0.74 eV. The density of states at the Fermi level, averaged over about 0.1 eV, is 0.19 per eV per atom."]}, "run_times": {"this_calculation": ["VASP, rev-vdW-DF2 single point, 21 runs: from 13 s (3 atoms, 11×11×11 k-mesh, light settings) to 1.9 min (12 atoms, 396 k-points, spin-polarised, light settings) on 16 vCPUs, summing to 13 min.", "The learned potential PET-OMat, finite-difference Hessian to precondition DFT's relaxation, 5 runs: from 8 s (3 atoms) to 10 s (6 atoms) on 4 vCPUs, summing to 45 s.", "VASP, rev-vdW-DF2 relaxation, 5 runs (spin-polarised): from 76 s (6 atoms, 500 k-points, 3 steps) to 3.0 min (6 atoms, 500 k-points, 4 steps) on 16 vCPUs, summing to 9.3 min.", "VASP, rev-vdW-DF2 single point with band energies (6 atoms, 1,183 k-points, bands at 196 k-points, spin-polarised): 97 s on 16 vCPUs (Intel Xeon).", "Together these used 6.4 vCPU-hours."]}}